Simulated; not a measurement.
{"formula": "CaAu2Ga6", "space_group": "P4/mmm", "property": "orbital make-up of the electronic states", "method": {"name": "r²SCAN, with Löwdin's projections of the states", "program": "our DFT code", "known_error": "In our tests on 61 crystals, our DFT code and VASP agreed within 0.05 eV on a centre and 1 point on a share nine times in ten, but another choice of orbitals often changes a share by 10 to 60% of itself, and typically moves a centre by 0.1 eV, or by 0.3 for an early metal's d and 0.7 for a metal's p."}, "notes": ["Our DFT code projects the states on free atoms' orbitals, made orthogonal by Löwdin's method, and our own script averages over energy, so counts and shares are approximate.", "A shell's centre is the mean energy of the middle 80% of its filled states, over all its element's atoms, and its marks are the means around their 10% and 90% points. Its count includes its share of the bonds, so a formally empty shell has one too.", "Energies are from the Fermi level, and states are counted down to −12 eV, or −17 for Ga 4s and Ga 4p. A shell may have gaps between its marks, so its centre is a mean and needn't be a level. Weight in a distant band can pull a mark far out, and the centre too.", "Densities of states are of both spins, and are converged to about 5%, except beside narrow peaks and in dips. Those at the Fermi level are averaged over about 0.1 eV, so beside a steep edge they take in its tail.", "The rest of the states lies in shells that aren't named, such as most elements' outer s, or in no orbital, as between the atoms. Most metals' empty p shells aren't projected on, so their neighbours' counts and shares take in part of that weight.", "The empty d shell of Ca is projected on for the shares, and not for the counts.", "The d shell of Ca is wide enough to take in part of the neighbours' states, so its weight at the Fermi level can be too high.", "These states are calculated without spin–orbit coupling, which would split Au 5d."], "values": {"filled_shells": {"Au 5d": {"electrons_per_atom": 9.7, "centre_eV": -5.13, "lower_mark_eV": -6.3, "upper_mark_eV": -3.6}, "Ga 4s": {"electrons_per_atom": 1.2, "centre_eV": -5.61, "lower_mark_eV": -10.2, "upper_mark_eV": -1.1}, "Ga 4p": {"electrons_per_atom": 2.0, "centre_eV": -4.31, "lower_mark_eV": -9.2, "upper_mark_eV": -0.6}}, "states_at_the_fermi_level_per_eV_per_atom": 0.41, "mean_states_per_eV_per_atom_in_ranges_from_the_fermi_level": {"−1.5 to 0 eV": 0.35, "−0.3 to 0 eV": 0.43, "0 to 0.3 eV": 0.35, "0 to 1.5 eV": 0.37}, "shares_at_the_fermi_level_percent": {"Ga 4p": 58, "Ga 4s": 19, "Ca 3d": 9, "Au 5d": 5, "the rest": 10}, "states_at_the_fermi_level_per_eV_per_atom_of_its_element": {"Ca 3d": 0.33, "Au 5d": 0.083, "Ga 4s": 0.11, "Ga 4p": 0.35}}, "structure": {"cell": {"a": 4.071, "c": 10.384}, "sites": [["Ca", "1a", 0, 0, 0], ["Au", "2h", 0.5, 0.5, 0.1306], ["Ga", "1b", 0, 0, 0.5], ["Ga", "1d", 0.5, 0.5, 0.5], ["Ga", "4i", 0, 0.5, 0.2973]], "relaxed_in": "r²SCAN", "starting_structure": "a calculated one from the Alexandria database"}, "ground_state": {"method": "r²SCAN", "program": "our DFT code", "energy_above_hull_meV_per_atom": 153, "magnetic_order": "none"}, "notes_on_the_results": {"notes": ["Within 1.5 eV of the Fermi level the density of states, per eV and atom and averaged over about 0.1 eV, is highest (0.44) at −0.15 eV. Within 1.5 eV of the Fermi level it is lowest (0.26) at −0.55 eV."]}, "run_times": {"this_property": ["Our DFT code, r²SCAN single point with density of states, 2 runs (9 atoms, 324 k-points, 1,792-point k-mesh for the density of states): 8 to 19 s each on 16 vCPUs.", "Of these, the runs added for the analysis of the shells (methods run: r²SCAN) used 2.1 vCPU-minutes.", "Of these, the runs added for the analysis of the Fermi level (methods run: r²SCAN) used 5.1 vCPU-minutes.", "A calculation may also rest on runs that weren't added for it."]}}